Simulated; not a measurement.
{"formula": "Zr3MnRh2", "space_group": "Cmmm", "property": "plasma frequency and Fermi velocity", "method": {"name": "r²SCAN", "program": "The DFT code and BoltzTraP2 26.3.1", "known_error": "In our tests on 28 metals, its plasma frequencies missed the measured ones by 13% in the median and were mostly too high, most of all in the magnets Fe and FeSn, at 1.7 and 2.6 times the measured."}, "notes": ["BoltzTraP2 interpolated the bands from 8120 irreducible k-points. The sums over the Fermi surface are at 300 K, without spin–orbit coupling. The plasma frequency is Drude's, unscreened. All electrons are taken to have one mean free path λ, which isn't calculated. Correlations that make electrons heavier are left out.", "These are the figures of the magnetic order that is given, and can change much with that order.", "The remaining notes are on the crystal's structure and ground state.", "r²SCAN can give a metal moments that are too large, or that the real one lacks, and can choose the wrong order."], "structure": {"cell": {"a": 4.598, "b": 13.97, "c": 6.666}, "sites": [["Zr", "4k", 0, 0, 0.2496], ["Zr", "8n", 0, 0.3347, 0.2537], ["Mn", "4i", 0, 0.1792, 0], ["Rh", "2b", 0.5, 0, 0], ["Rh", "2c", 0.5, 0, 0.5], ["Rh", "4j", 0, 0.1644, 0.5]], "relaxed_in": "r²SCAN", "starting_structure": "a calculated one from the Alexandria database"}, "values": {"plasma_frequency_eV": 4.07, "rms_fermi_velocity_1e5_m_per_s": 3.57, "resistivity_times_mean_free_path_1e-16_ohm_m2": 11.9, "lowest_plasma_frequency_eV": 3.97, "highest_plasma_frequency_eV": 4.17, "resistivity_times_mean_free_path_along_best_axis_1e-16_ohm_m2": 11.3, "resistivity_times_mean_free_path_along_worst_axis_1e-16_ohm_m2": 12.7, "spin_polarisation_of_current_percent": 38}, "ground_state": {"method": "r²SCAN", "program": "dft", "energy_above_hull_meV_per_atom": 72, "magnetic_order": "ferromagnetic"}, "notes_on_the_results": {"notes": ["The plasma frequency is 4.17 eV along a, 4.07 along c and 3.97 along b, with a root mean square of 4.07.", "The resistivity times λ is 11.3 × 10⁻¹⁶ Ω m² along a, 11.8 along c and 12.7 along b, with a harmonic mean of 11.9.", "The mean plasma frequency is 3.38 eV for the majority spin and 2.26 eV for the minority spin, which add in squares. In these sums the two spins have 0.39 and 0.50 states per eV and atom, with root-mean-square velocities of 4.48 and 2.65 × 10⁵ m/s. With one relaxation time, the current's spin polarisation is 38%, in favour of the majority spin."]}, "run_times": {"this_property": ["r²SCAN single point with band energies, 36 runs (12 atoms, 432 k-points, spin-polarised): from 21 s (bands at 72 k-points) to 2.0 min (bands at 451 k-points) on 16 vCPUs, summing to 30 min.", "BoltzTraP2, band interpolation and Boltzmann transport, 5 runs (12 atoms, 19 bands): from 6 s (72 irreducible k-points) to 62 s (2,948 irreducible k-points) on 4 vCPUs (AMD EPYC), summing to 98 s.", "BoltzTraP2, band interpolation and Boltzmann transport (12 atoms, 19 bands, 8,120 irreducible k-points): 3.9 min on 32 vCPUs (AMD EPYC).", "Together these used 10 vCPU-hours."]}}